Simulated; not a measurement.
{"formula": "Nb3Mn8Ga", "space_group": "R3m", "property": "electric field gradients and quadrupole couplings", "method": {"name": "r²SCAN", "program": "dft", "known_error": "In our tests on 74 crystals, none a known magnet or with a U, 83 quadrupole couplings lay typically 10% from the measured ones, but small ones can be far off, and in four salts with nearly degenerate d orbitals Fe's Mössbauer splittings were mostly 1.6 to 3 times too large."}, "notes": ["The gradients are for atoms at rest. Vzz is the tensor's principal value of largest size. A coupling is the size of eQVzz/h, for the isotope's tabulated quadrupole moment Q (Stone, IAEA, INDC(NDS)-0833, 2021). A site's number counts its element's sites in the structure's order.", "The remaining notes are on the crystal's structure and ground state.", "r²SCAN can give a metal moments that are too large, or that the real one lacks, and can choose the wrong order."], "caution": "The crystal's structure or ground state is in some doubt; see the notes after the results.", "values": {"sites": {"Nb1": {"Vzz_1e21_V_per_m2": -5.6, "asymmetry": 0.26, "isotope": "93Nb", "quadrupole_coupling_size_MHz": 43.3, "highest_NQR_line_MHz": 7.18}, "Nb2": {"Vzz_1e21_V_per_m2": -1.68, "asymmetry": 0.12, "isotope": "93Nb", "quadrupole_coupling_size_MHz": 13.0, "highest_NQR_line_MHz": 2.16}, "Nb3": {"Vzz_1e21_V_per_m2": 2.24, "asymmetry": 0.24, "isotope": "93Nb", "quadrupole_coupling_size_MHz": 17.3, "highest_NQR_line_MHz": 2.88}, "Mn1": {"Vzz_1e21_V_per_m2": -3.76, "asymmetry": 0.18, "isotope": "55Mn", "quadrupole_coupling_size_MHz": 30.0, "highest_NQR_line_MHz": 8.94}, "Mn2": {"Vzz_1e21_V_per_m2": -1.44, "asymmetry": 0.56, "isotope": "55Mn", "quadrupole_coupling_size_MHz": 11.5, "highest_NQR_line_MHz": 3.27}, "Mn3": {"Vzz_1e21_V_per_m2": -3.73, "asymmetry": 0.36, "isotope": "55Mn", "quadrupole_coupling_size_MHz": 29.8, "highest_NQR_line_MHz": 8.71}, "Mn4": {"Vzz_1e21_V_per_m2": 3.5, "asymmetry": 0.22, "isotope": "55Mn", "quadrupole_coupling_size_MHz": 27.9, "highest_NQR_line_MHz": 8.31}, "Ga": {"Vzz_1e21_V_per_m2": -2.28, "asymmetry": 0.63, "Vzz_axis": "at 48° to its shortest bond (to Mn)", "isotope": "69Ga", "quadrupole_coupling_size_MHz": 9.42, "highest_NQR_line_MHz": 5.02}}}, "structure": {"cell": {"a": 5.006, "c": 23.681}, "sites": [["Nb", "3a", 0, 0, 0], ["Nb", "3a", 0, 0, 0.123], ["Nb", "3a", 0, 0, 0.4953], ["Mn", "3a", 0, 0, 0.3086], ["Mn", "3a", 0, 0, 0.809], ["Mn", "9b", 0.164, 0.836, 0.8933], ["Mn", "9b", 0.168, 0.832, 0.3921], ["Ga", "3a", 0, 0, 0.6204]], "relaxed_in": "r²SCAN", "starting_structure": "a calculated one from the Alexandria database"}, "ground_state": {"method": "r²SCAN", "program": "dft", "energy_above_hull_meV_per_atom": 95, "magnetic_order": "antiferromagnetic"}, "notes_on_the_results": {"notes": ["By Löwdin's projections, Ga's p orbital along the axis of Vzz holds 0.97 electrons, and the two across it 0.93 each on average. These counts move charge from anions to cations, so they compare only between sites with like neighbours, and to about 0.03 electron. In our tests an imbalance of under 0.2 electron followed the gradient poorly.", "At Nb1, Nb2, Nb3, Mn1, Mn2, Mn3 and Mn4, a coarser mesh of k-points may change the gradient by up to a quarter, or by 0.04 × 10²¹ V/m² where it is small.", "The gradients are those of the magnetic state, whose order, uneven filling of the orbitals or slight distortion can give a site a gradient or an asymmetry that the structure's symmetry forbids. Where it makes a site's atoms differ, the largest is given. Vzz runs from −3.73 to −3.53 at Mn3. An NQR line leaves out the hyperfine field of that order, which would split it.", "The remaining notes are on the crystal's structure and ground state.", "Another structure of this formula, one built by analogy with a form of Nb₃Mn₈Al, in space group P3m1, lies 29 meV per atom below the crystal.", "In its magnetic order, a distortion strains the crystal by up to 1.6% and shifts atoms by up to 0.09 Å, which is averaged out in the structure that is given."]}, "run_times": {"this_property": ["r²SCAN single point with electric field gradients, 2 runs (24 atoms, spin-polarised): 8.0 min (250 k-points) and 20 min (560 k-points) on 16 vCPUs (Intel Xeon).", "r²SCAN single point (24 atoms, 250 k-points, spin-polarised): 8.0 min on 16 vCPUs (Intel Xeon).", "Together these used 9.6 vCPU-hours."]}}